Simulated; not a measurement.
{"formula": "Gd2NBr2", "space_group": "P-3m1", "property": "relaxed structure and formation energy", "method": {"name": "r²SCAN+rVV10", "program": "dft", "known_error": "On layered crystals in our tests, it missed measured formation enthalpies by 0.08 eV per atom and volumes by 1.9% on average. Its competing phases and elements may have used any of our builds. Put on one zero, their energies agreed within 0.13 meV per atom in nine of ten, but about one magnetic run in fifty ended in another state."}, "notes": ["A learned potential took the relaxation's first steps, and DFT finished it. No distortion of lower symmetry was looked for, except any that an order of spins or orbitals brings, so the crystal may be unstable against one.", "The hull is built from a list of measured and predicted phases of these elements, in the same method. Most of those were relaxed by a learned potential and then loosely by DFT, which in a few left the potential's cell as it was.", "The states at the Fermi level are averaged over about 0.1 eV.", "Our list of phases has no other structure of this formula, so none was compared.", "Without a U, r²SCAN+rVV10 can turn an insulating oxide or halide with moments into a metal."], "caution": "Some of these results are doubtful; see the notes after them.", "structure": {"cell": {"a": 3.696, "c": 9.734}, "sites": [["Gd", "2d", "1/3", "2/3", 0.1332], ["N", "1a", 0, 0, 0], ["Br", "2d", "1/3", "2/3", 0.6649]], "relaxed_in": "r²SCAN+rVV10", "before_relaxation": {"source": "a calculated one from the Open Quantum Materials Database", "space_group": "P-3m1", "cell": {"a": 3.704, "c": 10.542}, "sites": [["Gd", "2d", "1/3", "2/3", 0.124], ["N", "1a", 0, 0, 0], ["Br", "2d", "1/3", "2/3", 0.69]]}}, "values": {"formation_energy_eV_per_atom": -1.938, "energy_above_hull_meV_per_atom": 0, "cohesive_energy_eV_per_atom": 5.21, "band_gap_eV": 0.0, "states_at_fermi_level_per_eV_per_atom": 0.23, "unenhanced_sommerfeld_coefficient_mJ_per_K2_per_mol_of_atoms": 0.54, "density_g_per_cm3": 7.04, "volume_Å3_per_atom": 23.03, "magnetic_order": "ferromagnetic", "kind_of_order_is_decided_in_this_method": false, "net_moment_μB_per_formula_unit": 14.6, "dimensions_of_bonding": 2, "is_polar": false, "nearest_neighbours_Å": {"Gd–N": 2.5, "Gd–Br": 2.9}, "neighbours": {"Gd": "3 N at 2.50 Å, 3 Br at 2.90 Å and 3 Gd at 3.36 Å [GdN₃Br₃ octahedron, angles 79 to 95°]", "N": "6 Gd at 2.50 Å", "Br": "3 Gd at 2.90 Å"}, "lowest_mixture_of_other_formulas": [{"formula": "Gd2NBr3", "space_group": "P-1", "share_of_atoms": 0.8, "formation_energy_eV_per_atom": -2.104, "structure_is_from": "the Materials Project"}, {"formula": "GdN", "space_group": "Fm-3m", "share_of_atoms": 0.133, "formation_energy_eV_per_atom": -1.862, "structure_is_from": "the Materials Project"}, {"formula": "Gd", "share_of_atoms": 0.067}], "energy_above_that_mixture_meV_per_atom": -6}, "notes_on_the_results": {"notes": ["Another state ties with parallel spins, which are shown by convention.", "Through its 3 N and 3 Br, Gd shares edges with 9 Gd, and corners with 3 Gd (Gd–N–Gd 180°).", "The strongest bonds, judged by their lengths, form layers, and the shortest contact between those is Br–Br at 3.86 Å.", "The formation energy is relative to ferromagnetic hcp Gd, N₂ molecules and solid Br₂.", "The magnetic order is undecided, since the lowest states are too close to rank with confidence.", "Its electrons could fill whole bands, but these overlap the next by at least 1.46 eV.", "r²SCAN+rVV10 can choose the wrong magnetic order in a metal."]}, "run_times": {"relaxation_and_ground_state": ["The learned potential PET-OMat, first guess at the structure, which DFT may not use (5 atoms): 17 s on 4 vCPUs (AMD EPYC).", "r²SCAN+rVV10 single point, 4 runs (spin-polarised): from 7 s (5 atoms, 576 k-points, light settings) to 88 s (20 atoms, 144 k-points, light settings) on 4 vCPUs (Intel Xeon), summing to 2.9 min.", "r²SCAN+rVV10 relaxation, 3 runs (5 atoms, spin-polarised): from 20 s (400 k-points, 2 steps) to 44 s (400 k-points, 7 steps) on 4 vCPUs, summing to 91 s.", "r²SCAN+rVV10 single point, 5 runs (5 atoms, spin-polarised, light settings): from 9 s to 17 s (both of those: 432 k-points) on 4 vCPUs (Intel Xeon), summing to 68 s.", "r²SCAN+rVV10 single point, 9 runs (10 atoms, spin-polarised, light settings): from 8 s (216 k-points) to 14 s (288 k-points) on 16 vCPUs (Intel Xeon), summing to 1.7 min.", "r²SCAN+rVV10 relaxation, 4 runs (spin-polarised): from 12 s (10 atoms, 576 k-points, 3 steps) to 86 s (20 atoms, 288 k-points, 3 steps) on 16 vCPUs (Intel Xeon), summing to 2.8 min.", "r²SCAN+rVV10 single point with band energies (5 atoms, 1,152 k-points, bands at 202 k-points, spin-polarised): 19 s on 16 vCPUs (Intel Xeon).", "Together these used 1.7 vCPU-hours."]}}